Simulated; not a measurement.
{"formula": "LaCu3Se3", "space_group": "R-3", "property": "band gap", "method": {"name": "HSE06, without phonons or spin–orbit coupling, but for the values that name the coupling", "program": "dft", "known_error": "In our tests on 80 compounds of Cu or Ag, HSE06 missed the measured gap by 0.35 eV on average, and was usually too narrow."}, "notes": ["Coordinates of k are in the reciprocal axes of the conventional cell."], "values": {"band_gap_eV": 1.81, "gap_type": "indirect", "valence_top_at": "Γ", "conduction_bottom_at": "zone-boundary point k = (0.5, 0, 0.5)", "least_direct_gap_eV": 2.06, "least_direct_gap_at": "Γ", "band_gap_with_spin_orbit_eV": 1.76}, "structure": {"cell": {"a": 7.06, "c": 20.625}, "sites": [["La", "6c", 0, 0, 0.1665], ["Cu", "18f", 0.0034, 0.3521, 0.6249], ["Se", "18f", 0.0011, 0.3233, 0.4123]], "relaxed_in": "r²SCAN", "starting_structure": "a calculated one from the Alexandria database"}, "ground_state": {"method": "r²SCAN", "program": "dft", "energy_above_hull_meV_per_atom": 38, "band_gap_eV": 1.31, "magnetic_order": "none"}, "notes_on_the_results": {"notes": ["The gap with spin–orbit coupling is HSE06's, less the 0.05 eV that the coupling takes from the gap in r²SCAN on this structure."]}, "run_times": {"this_property": ["HSE06 single point (14 atoms, 4×4×4 k-mesh): 39 s on 16 vCPUs (AMD EPYC).", "r²SCAN+SOC single point with band energies (14 atoms, 50 k-points, with a search for the band edges over many further k-points): 22 s on 16 vCPUs (AMD EPYC).", "Together these used 16 vCPU-minutes.", "Of these, the runs added for a study of the band edges with spin–orbit coupling (methods run: r²SCAN+SOC) used 5.9 vCPU-minutes.", "A calculation may also rest on runs that weren't added for it."]}}